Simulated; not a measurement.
{"formula": "Mn2VO4", "space_group": "P1", "property": "relaxed structure and formation energy", "method": {"name": "r²SCAN+U (U = 1.7 eV on Mn and 1 eV on V)", "program": "dft", "known_error": "On oxides and halides with a U in our tests, it missed measured formation enthalpies by 0.03 eV per atom and volumes by 1% on average. Its competing phases and elements may have used any of our builds. Put on one zero, their energies agreed within 0.13 meV per atom in nine of ten, but about one magnetic run in fifty ended in another state."}, "notes": ["The hull is built from a list of measured and predicted phases of these elements, in the same method. Most of those were relaxed by a learned potential and then loosely by DFT, which in a few left the potential's cell as it was.", "The energies of the metals with a U, and of O₂, F₂ and Cl₂, each have a shift that is fitted to measured formation enthalpies.", "A label such as Mn1 counts that element's sites, in the structure's order.", "The formation energy is relative to Mn's fitted energy, V's fitted energy and O₂'s fitted energy.", "In our tests on oxides, the gap in r²SCAN with a U missed measured ones by 0.5 eV on average, and was about as often too wide as too narrow.", "r²SCAN+U can choose the wrong magnetic order, or give one to a crystal that really has none."], "caution": "Some of these results are doubtful; see the notes after them.", "structure": {"cell": {"a": 6.101, "b": 6.11, "c": 17.065, "alpha": 89.96, "beta": 90.37, "gamma": 90.8}, "sites": [["Mn", "1a", 0, 0, 0], ["Mn", "1a", 0.0078, 0.2458, 0.1889], ["Mn", "1a", 0.2443, 0.7531, 0.624], ["Mn", "1a", 0.2481, 0.2502, 0.3734], ["Mn", "1a", 0.2459, 0.2543, 0.874], ["Mn", "1a", 0.4909, 0.258, 0.0651], ["Mn", "1a", 0.5016, 0.7436, 0.4334], ["Mn", "1a", 0.5014, 0.4964, 0.25], ["Mn", "1a", 0.5049, 0.7418, 0.9382], ["Mn", "1a", 0.4991, 0.5028, 0.749], ["Mn", "1a", 0.7455, 0.7545, 0.622], ["Mn", "1a", 0.7448, 0.7488, 0.1253], ["Mn", "1a", 0.9865, 0.7534, 0.3161], ["Mn", "1a", 0.9975, 0.0039, 0.5011], ["Mn", "1a", 0.9945, 0.7616, 0.8116], ["Mn", "1a", 0.9979, 0.2409, 0.6858], ["V", "1a", 0.2398, 0.7536, 0.1281], ["V", "1a", 0.4991, 0.9986, 0.2496], ["V", "1a", 0.4901, 0.258, 0.5631], ["V", "1a", 0.5017, 0.005, 0.7532], ["V", "1a", 0.7404, 0.2436, 0.3763], ["V", "1a", 0.75, 0.2558, 0.8765], ["V", "1a", 0.9952, 0.5147, 0.5003], ["V", "1a", 1.0008, 0.5013, 1.0015], ["O", "1a", 0.0163, 0.5154, 0.1168], ["O", "1a", 0.0225, 0.9627, 0.122], ["O", "1a", 0.2095, 0.2769, 0.9969], ["O", "1a", 0.2196, 0.7303, 0.4968], ["O", "1a", 0.237, 0.7307, 0.0095], ["O", "1a", 0.2293, 0.2556, 0.5031], ["O", "1a", 0.2486, 0.7652, 0.2423], ["O", "1a", 0.2745, 0.7678, 0.7473], ["O", "1a", 0.2944, 0.2488, 0.2514], ["O", "1a", 0.2869, 0.2199, 0.7502], ["O", "1a", 0.472, 0.5317, 0.1349], ["O", "1a", 0.4796, 0.9787, 0.1322], ["O", "1a", 0.4916, 0.5048, 0.6201], ["O", "1a", 0.4999, 0.013, 0.6233], ["O", "1a", 0.5092, 0.0195, 0.3668], ["O", "1a", 0.5175, 0.0148, 0.8667], ["O", "1a", 0.5232, 0.4602, 0.8722], ["O", "1a", 0.5192, 0.4724, 0.3645], ["O", "1a", 0.7038, 0.7499, 0.2499], ["O", "1a", 0.7122, 0.7841, 0.7422], ["O", "1a", 0.7427, 0.2337, 0.2572], ["O", "1a", 0.7359, 0.2666, 0.4995], ["O", "1a", 0.7341, 0.2382, 0.7594], ["O", "1a", 0.7627, 0.2698, 0.993], ["O", "1a", 0.7859, 0.7482, 0.4987], ["O", "1a", 0.7896, 0.7239, 0.0027], ["O", "1a", 0.9781, 0.0296, 0.3884], ["O", "1a", 0.9711, 0.0423, 0.878], ["O", "1a", 0.9834, 0.4775, 0.3902], ["O", "1a", 0.9798, 0.4882, 0.8826], ["O", "1a", 0.9888, 0.5025, 0.6091], ["O", "1a", 0.9987, 0.9828, 0.6125]], "relaxed_in": "r²SCAN+U (U = 1.7 eV on Mn and 1 eV on V)", "before_relaxation": {"source": "a calculated one from the Materials Project", "space_group": "P1", "cell": {"a": 6.207, "b": 6.213, "c": 17.21, "alpha": 90.86, "beta": 91.11, "gamma": 91.67}, "sites": [["Mn", "1a", 0, 0, 0], ["Mn", "1a", 0.0002, 0.248, 0.186], ["Mn", "1a", 0.2441, 0.7571, 0.6238], ["Mn", "1a", 0.2466, 0.2495, 0.3734], ["Mn", "1a", 0.2526, 0.2577, 0.8751], ["Mn", "1a", 0.4835, 0.2684, 0.0623], ["Mn", "1a", 0.4895, 0.744, 0.4322], ["Mn", "1a", 0.4974, 0.4961, 0.2485], ["Mn", "1a", 0.5003, 0.7489, 0.9391], ["Mn", "1a", 0.5008, 0.5062, 0.751], ["Mn", "1a", 0.7471, 0.7571, 0.6223], ["Mn", "1a", 0.7519, 0.7515, 0.1249], ["Mn", "1a", 0.9809, 0.7585, 0.3152], ["Mn", "1a", 0.9963, 0.0065, 0.5009], ["Mn", "1a", 0.9956, 0.7754, 0.8102], ["Mn", "1a", 0.9986, 0.2458, 0.6874], ["V", "1a", 0.2493, 0.7578, 0.1273], ["V", "1a", 0.4855, 0.9937, 0.2449], ["V", "1a", 0.4961, 0.2606, 0.5606], ["V", "1a", 0.5039, 0.0098, 0.7574], ["V", "1a", 0.738, 0.2439, 0.3722], ["V", "1a", 0.7601, 0.2712, 0.8795], ["V", "1a", 0.9796, 0.5189, 0.4979], ["V", "1a", 0.9927, 0.5017, 0.9982], ["O", "1a", 0.0175, 0.5211, 0.1161], ["O", "1a", 0.0246, 0.9659, 0.1225], ["O", "1a", 0.2057, 0.2792, 0.9964], ["O", "1a", 0.2099, 0.7315, 0.4955], ["O", "1a", 0.2293, 0.7342, 0.0093], ["O", "1a", 0.2561, 0.2599, 0.5016], ["O", "1a", 0.256, 0.7623, 0.2448], ["O", "1a", 0.2803, 0.7697, 0.7481], ["O", "1a", 0.2814, 0.225, 0.2507], ["O", "1a", 0.2911, 0.2211, 0.7509], ["O", "1a", 0.4734, 0.5458, 0.1283], ["O", "1a", 0.4851, 0.9902, 0.1302], ["O", "1a", 0.4996, 0.4969, 0.6201], ["O", "1a", 0.501, 0.0266, 0.6194], ["O", "1a", 0.509, 0.0152, 0.3627], ["O", "1a", 0.5231, 0.0237, 0.8687], ["O", "1a", 0.5253, 0.4689, 0.8747], ["O", "1a", 0.5273, 0.461, 0.3702], ["O", "1a", 0.7049, 0.7723, 0.2465], ["O", "1a", 0.7103, 0.7904, 0.7431], ["O", "1a", 0.7283, 0.2276, 0.2568], ["O", "1a", 0.7288, 0.2624, 0.4972], ["O", "1a", 0.7376, 0.2468, 0.7636], ["O", "1a", 0.7619, 0.268, 0.9951], ["O", "1a", 0.7705, 0.7286, 0.4979], ["O", "1a", 0.7846, 0.7272, 0.0023], ["O", "1a", 0.9659, 0.0419, 0.3813], ["O", "1a", 0.9776, 0.0499, 0.8792], ["O", "1a", 0.9847, 0.4751, 0.3851], ["O", "1a", 0.9888, 0.498, 0.8806], ["O", "1a", 0.9951, 0.4992, 0.6073], ["O", "1a", 0.9981, 0.9798, 0.619]]}}, "values": {"formation_energy_eV_per_atom": -2.213, "energy_above_hull_meV_per_atom": 29, "band_gap_eV": 0.28, "gap_is_direct": false, "least_direct_gap_eV": 0.29, "density_g_per_cm3": 4.7, "volume_Å3_per_atom": 11.36, "magnetic_order": "ferrimagnetic", "kind_of_order_is_decided_in_this_method": true, "net_moment_μB_per_formula_unit": 3.5, "dimensions_of_bonding": 3, "is_polar": true, "nearest_neighbours_Å": {"V–O": 1.8, "Mn–O": 1.91}, "neighbours": {"Mn1, Mn3, Mn4, Mn5, Mn10, Mn11 and Mn12": "6 O at 2.07 to 2.23 Å [MnO₆ octahedron, angles 77 to 104°]", "Mn2, Mn6, Mn7, Mn9, Mn15 and Mn16": "4 O at 2.00 to 2.09 Å [MnO₄ tetrahedron, angles 101 to 115°]", "Mn8 and Mn14": "6 O at 1.91 to 2.28 Å [MnO₆ octahedron, uneven bonds, angles 79 to 101°]", "Mn13": "4 O at 2.04 to 2.11 Å [MnO₄ tetrahedron, angles 107 to 114°]", "V1, V4, V6, V7 and V8": "6 O at 1.86 to 2.22 Å [VO₆ octahedron, uneven bonds, angles 81 to 98°]", "V2 and V5": "6 O at 1.96 to 2.11 Å [VO₆ octahedron, angles 82 to 98°]", "V3": "4 O at 1.80 to 1.89 Å [VO₄ tetrahedron]", "O1, O5, O7, O12, O15, O16, O21, O23, O24, O29 and O30": "2 V at 1.89 to 2.08 Å and 2 Mn at 2.00 to 2.27 Å", "O2, O3, O4, O8, O10, O11, O13, O17, O20, O25, O26, O28 and O31": "1 V at 1.80 to 1.99 Å and 3 Mn at 1.98 to 2.20 Å", "O6 and O14": "2 V (1 at 1.82 to 1.89 and 1 at 2.15 to 2.22 Å) and 2 Mn at 2.07 to 2.22 Å", "O9, O18, O19 and O27": "3 Mn at 1.93 to 2.14 Å and 1 V at 1.97 to 1.99 Å", "O22": "3 V (1 at 1.86, 1 at 2.11 and 1 at 2.18 Å) and 1 Mn at 2.28 Å", "O32": "4 Mn at 1.91 to 2.08 Å"}, "shortest_distances_of_other_pairs_Å": {"Mn–V": 2.96, "Mn–Mn": 2.99, "V–V": 2.99}, "lowest_mixture_of_other_formulas": [{"formula": "Mn5VO8", "space_group": "C2/m", "share_of_atoms": 0.667, "formation_energy_eV_per_atom": -2.155, "structure_is_from": "the Materials Project"}, {"formula": "MnV2O4", "space_group": "I4_1/a", "share_of_atoms": 0.333, "formation_energy_eV_per_atom": -2.418, "structure_is_from": "the Materials Project"}], "energy_above_that_mixture_meV_per_atom": 29}, "notes_on_the_results": {"notes": ["DFT reaches this structure both by itself and after a learned potential has taken the relaxation's first steps. No distortion of lower symmetry was looked for, except any that an order of spins or orbitals brings, so the crystal may be unstable against one.", "Through its 4 to 6 O, each Mn shares edges with 0 to 4 Mn and 0 to 4 V, and corners with 4 to 8 Mn (Mn–O–Mn 113 to 125°) and 0 to 6 V. Through its 4 to 6 O, each V shares edges with 0 to 5 Mn and 0 to 2 V, and corners with 4 to 8 Mn and 0 to 4 V (V–O–V 125 to 127°).", "Another structure of this formula, one built by analogy in space group C2/c, lies 20 meV per atom below the crystal. That structure has a formation energy of −2.233 eV per atom and 11.2 Å³ per atom, and is listed with 14 atoms in its primitive cell. On its own mesh of k-points, that structure's gap is 0.9 eV in r²SCAN+U (a full calculation may find another magnetic order, and a gap that differs by about 1 eV).", "Occupations of the d shells' natural orbitals, out of 1 for each spin, with U = 1.7 eV on Mn and 1 eV on V: Mn1, majority 1.00 × 2, 0.99 × 2, 0.91 and minority 0.12, 0.11, 0.04, 0.03 × 2; Mn2, majority 1.00, 0.99, 0.98 × 3 and minority 0.08 × 2, 0.07, 0.04, 0.03; Mn3, majority 1.00 × 2, 0.99, 0.98, 0.94 and minority 0.12, 0.10, 0.04, 0.03 × 2; Mn4, majority 1.00, 0.99 × 2, 0.97, 0.96 and minority 0.11 × 2, 0.04, 0.03 × 2. Other sites are left out.", "The electrons with a U may settle in several states, and this is the lowest that a search found in this cell.", "The band gap is indirect, from the zone-boundary point k = (0.5, −0.5, 0) to the zone-boundary point k = (0, 0, 0.5). Both edges of the gap belong to the majority spin. The least direct gap within one spin lies at the zone-boundary point k = (0.5, −0.5, 0). Here k is in the reciprocal axes of the conventional cell."]}, "run_times": {"relaxation_and_ground_state": ["The learned potential PET-OMat, first guess at the structure, which DFT may not use (56 atoms): 21 s on 4 vCPUs (AMD EPYC).", "r²SCAN+U single point, 5 runs (56 atoms, spin-polarised): from 68 s (16 k-points) to 8.4 min (128 k-points) on 16 vCPUs (AMD EPYC), summing to 20 min.", "r²SCAN+U single point (56 atoms, 128 k-points, spin-polarised): 18 s on one H100 GPU.", "r²SCAN+U search for the lowest filling of the orbitals (56 atoms, 9 k-points, spin-polarised, light settings): 39 s on one H100 GPU.", "r²SCAN+U search for the lowest filling of the orbitals (56 atoms, 9 k-points, spin-polarised, light settings): 2.6 min on 16 vCPUs (Intel Xeon).", "r²SCAN+U relaxation (56 atoms, 60 k-points, spin-polarised, 29 steps): 61 s on one H100 GPU.", "r²SCAN+U relaxation, 4 runs (56 atoms, spin-polarised): from 4.2 min (32 k-points, 7 steps) to 16 min (60 k-points, 9 steps) on 16 vCPUs, summing to 36 min.", "r²SCAN+U search for the lowest filling of the orbitals, with its SCF unconverged (56 atoms, 9 k-points, spin-polarised, light settings): 19 min on 4 vCPUs (AMD EPYC 9R45).", "r²SCAN+U single point, 54 runs (spin-polarised): from 25 s (56 atoms, 9 k-points, light settings) to 30 min (112 atoms, 64 k-points) on 16 vCPUs, summing to 5.7 h.", "r²SCAN+U single point, 13 runs (56 atoms, 48 k-points, spin-polarised, light settings): 8.2 to 20 min each on 16 vCPUs (Intel Xeon), summing to 2.5 h.", "r²SCAN+U single point, 8 runs (spin-polarised): from 7.8 min (112 atoms, 30 k-points, light settings) to 36 min (56 atoms, 48 k-points, light settings) on 32 vCPUs, summing to 2.4 h.", "r²SCAN+U relaxation, 7 runs (spin-polarised): from 7.2 min (56 atoms, 32 k-points, 8 steps) to 29 min (112 atoms, 36 k-points, 8 steps) on 16 vCPUs, summing to 2.3 h.", "r²SCAN+U single point, with its SCF unconverged (56 atoms, 48 k-points, spin-polarised, light settings): 39 min on 16 vCPUs (Intel Xeon).", "r²SCAN+U single point with band energies, 2 runs (56 atoms, 128 k-points, spin-polarised): 6.9 min (bands at 31 k-points) and 8.6 min (bands at 129 k-points) on 16 vCPUs (Intel Xeon).", "Together these used 275 vCPU-hours and 2.0 min of an H100."]}}